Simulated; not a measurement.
{"formula": "SrRuF6", "space_group": "P-1", "property": "Bader charges", "method": {"name": "r²SCAN, with Bader's analysis of the density", "program": "our DFT code", "known_error": "In our tests on over 100 crystals, our DFT code's and VASP's mean charges of an element differed by 0.01 e in the median, and by about 0.3 e at most, in perchlorates, where our DFT code's match a calculation with all the electrons."}, "notes": ["A Bader charge is not an oxidation state: in a salt it's usually smaller, and in an alloy it also counts how the atoms share the space.", "Our own script averages the atoms' charges, and gives any maximum of the density on a bond between two like atoms of a non-metal or metalloid to those atoms.", "The remaining notes are on the crystal's structure and ground state.", "r²SCAN can choose the wrong magnetic order, or give one to a crystal that really has none."], "caution": "The crystal's structure or ground state is in some doubt; see the notes after the results.", "values": {"mean_charges_e": {"Sr": 1.78, "Ru": 2.21, "F": -0.66}, "mean_basin_volumes_Å3": {"Sr": 16.6, "Ru": 10.4, "F": 12.6}}, "structure": {"cell": {"a": 4.637, "b": 4.672, "c": 4.894, "alpha": 97.51, "beta": 97.85, "gamma": 98.33}, "sites": [["Sr", "1a", 0, 0, 0], ["Ru", "1h", 0.5, 0.5, 0.5], ["F", "2i", 0.1634, 0.2628, 0.573], ["F", "2i", 0.2541, 0.5612, 0.1649], ["F", "2i", 0.4369, 0.8401, 0.7456]], "relaxed_in": "r²SCAN", "starting_structure": "a calculated one from the Open Quantum Materials Database"}, "ground_state": {"method": "r²SCAN", "program": "our DFT code", "energy_above_hull_meV_per_atom": 0, "magnetic_order": "ferromagnetic", "kind_of_order_is_decided_in_this_method": false}, "notes_on_the_results": {"notes": ["The remaining notes are on the crystal's structure and ground state.", "The crystal's relaxation began in space group R-3 with 8 atoms in the primitive cell, and didn't keep that symmetry.", "The magnetic order is undecided, since the lowest states are too close to rank with confidence.", "Without a U, the gap in r²SCAN of a compound with moments on an open d shell can be several times too narrow.", "The ground state leaves out spin–orbit coupling, which is strong on Ru, and can change or remove the moments, and with them the order and any gap."]}, "run_times": {"this_property": ["Our DFT code, r²SCAN single point with Bader charges (8 atoms, 420 k-points, spin-polarised): 25 s on 16 vCPUs (AMD EPYC)."]}}